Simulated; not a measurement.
{"formula": "LaAgTe2", "space_group": "P2_1/c", "property": "electric field gradients and quadrupole couplings", "method": {"name": "r²SCAN+rVV10", "program": "dft", "known_error": "In our tests on 74 crystals, 83 quadrupole couplings of various elements lay typically 10% from the measured ones, and within 25% four times in five, though small ones can be far off."}, "notes": ["The gradients are for atoms at rest. Vzz is the tensor's principal value of largest size. A coupling is the size of eQVzz/h, for the isotope's tabulated quadrupole moment Q (Stone, IAEA, INDC(NDS)-0833, 2021). A site's number counts its element's sites in the structure's order.", "Spin–orbit coupling is left out, which can move the gradients at and beside Te. In our tests it moved some heavy elements' by next to nothing, and Bi's in Bi₂Se₃ by over half.", "The remaining notes are on the crystal's structure and ground state.", "r²SCAN+rVV10 puts Cu's and Ag's filled d levels too high, so such a compound's gap is typically 0.6 to 1.1 eV too narrow, and can close.", "With spin–orbit coupling a gap in r²SCAN+rVV10 is usually too narrow, so it needn't be nearer the real one than the gap without."], "caution": "Some of these results are doubtful; see the notes after them.", "values": {"sites": {"Ag": {"Vzz_1e21_V_per_m2": 3.28, "asymmetry": 0.84}, "La": {"Vzz_1e21_V_per_m2": -5.62, "asymmetry": 0.3, "Vzz_axis": "at 43° to its shortest bond (to Te)", "isotope": "139La", "quadrupole_coupling_size_MHz": 28.0, "highest_NQR_line_MHz": 5.95}, "Te1": {"Vzz_1e21_V_per_m2": 23.0, "asymmetry": 0.55}, "Te2": {"Vzz_1e21_V_per_m2": 14.3, "asymmetry": 0.5}}}, "structure": {"cell": {"a": 7.352, "b": 8.204, "c": 7.942, "beta": 96.54}, "sites": [["Ag", "4e", 0.066, 0.1635, 0.0402], ["La", "4e", 0.3036, 0.5429, 0.2008], ["Te", "4e", 0.1125, 0.6023, 0.7891], ["Te", "4e", 0.4302, 0.225, 0.9986]], "relaxed_in": "r²SCAN+rVV10", "starting_structure": "a calculated one from the Alexandria database"}, "ground_state": {"method": "r²SCAN+rVV10", "program": "dft", "energy_above_hull_meV_per_atom": 6, "magnetic_order": "none"}, "notes_on_the_results": {"notes": ["Where the asymmetry is near 1, Vzz's sign and axis say little."]}, "run_times": {"this_property": ["r²SCAN+rVV10 single point with electric field gradients (16 atoms, 90 k-points): 22 s on 16 vCPUs (AMD EPYC)."]}}